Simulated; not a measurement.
{"formula": "KVTeO6", "space_group": "P-31c", "property": "effective masses", "method": {"name": "r²SCAN without spin–orbit coupling or phonons, as the bare bands' conductivity masses, averaged over each edge's carriers at 300 K", "program": "The DFT code and BoltzTraP2 26.3.1", "known_error": "We have no test on bands as narrow as its holes', whose masses depend strongly on the functional, and whose real carriers often hop as small polarons, while in our tests the electrons' masses of 12 semiconductors were 8% off HSE06's."}, "notes": ["A carrier's mass is the harmonic mean over directions.", "The distance to the next band is the least at one k-point, among the states within 0.1 eV of the edge.", "Values are capped at 50 mₑ. A heavier mass is only rough, and the interpolation's noise can make it far too light.", "The remaining notes are on the crystal's structure and ground state.", "The gap in r²SCAN is typically 20 to 30% too narrow, by our tests."], "values": {"electron_mass_mₑ": 1.2, "electron_masses_by_direction_mₑ": {"in the ab plane": 0.79, "along c": "over 50"}, "electron_density_of_states_mass_mₑ": 2.8, "effective_density_of_conduction_states_at_300_K_per_cm3": 1.2e+20, "conduction_bottom_at": "Γ", "distance_to_the_next_conduction_band_eV": 0.0, "hole_mass_mₑ": 7.6, "hole_masses_by_direction_mₑ": {"in the ab plane": 6.2, "along c": 14}, "hole_density_of_states_mass_mₑ": 11, "effective_density_of_valence_states_at_300_K_per_cm3": 9.6e+20, "valence_top_at": "M", "distance_to_the_next_valence_band_eV": 0.0}, "structure": {"cell": {"a": 5.109, "c": 11.887}, "sites": [["K", "2b", 0, 0, 0], ["V", "2c", "1/3", "2/3", 0.25], ["Te", "2d", "2/3", "1/3", 0.25], ["O", "12i", 0.007, 0.3954, 0.1597]], "relaxed_in": "r²SCAN", "starting_structure": "a calculated one from the Alexandria database"}, "ground_state": {"method": "r²SCAN", "program": "dft", "energy_above_hull_meV_per_atom": 56, "magnetic_order": "none"}, "notes_on_the_results": {"notes": ["Electrons, whose edge lies at Γ: 0.79 mₑ in the ab plane and 1000 along c, with a harmonic mean of 1.19. Their density-of-states mass, with all bands and valleys, is 2.84 mₑ. At the edge's own wavevector, the next band lies 0.01 eV higher. Among the states within 0.1 eV of the edge, that vertical distance falls to zero.", "The remaining notes are on the crystal's structure and ground state.", "The crystal lies 56 meV per atom above another structure of this formula, one from our own calculations in space group Ima2."]}, "run_times": {"this_property": ["r²SCAN single point with band energies (18 atoms, 48 k-points, bands at 35 k-points): 17 s on 4 vCPUs (Intel Xeon).", "r²SCAN single point with band energies, 4 runs (18 atoms, 48 k-points): from 15 s (bands at 58 k-points) to 34 s (bands at 320 k-points) on 16 vCPUs (Intel Xeon), summing to 93 s.", "BoltzTraP2, band interpolation and Boltzmann transport (18 atoms, 10 bands, 166 irreducible k-points): 5 s on 4 vCPUs (AMD EPYC).", "Together these used 26 vCPU-minutes."]}}